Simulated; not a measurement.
{"formula": "LiCuGa2S4", "space_group": "I-4", "property": "refractive index and optical absorption", "method": {"name": "r²SCAN by independent particles, moved to HSE06's gap, without excitons, local fields, phonons or spin–orbit coupling", "program": "dft", "known_error": "In our tests on 54 crystals with direct gaps over 1.2 eV, it missed the refractive index measured below the gap by 3% on average, while Abbe numbers were about a quarter too high, and absorption near the edge was often only half the measured."}, "notes": ["The onsets share the error of HSE06's gap. In our tests on 80 compounds of Cu or Ag, HSE06 missed the measured gap by 0.35 eV on average, and was usually too narrow.", "The remaining notes are on the crystal's structure and ground state.", "r²SCAN puts Cu's and Ag's filled d levels too high, so such a compound's gap is typically 0.6 to 1.1 eV too narrow, and can close."], "values": {"refractive_index_at_long_wavelengths": 2.35, "electronic_permittivity": 5.53, "refractive_index_at_589_nm": 2.48, "refractive_index_at_589_nm_by_polarisation": {"across c": 2.48, "along c": 2.46}, "birefringence_at_long_wavelengths": 0.021, "birefringence_at_589_nm": 0.028, "abbe_number": 13, "onset_of_direct_absorption_at_1_per_μm_eV": 3.03, "onset_above_band_gap_eV": 0.08, "onset_of_direct_absorption_at_10_per_μm_eV": 3.74, "direct_absorption_at_589_nm_per_μm": 0, "efficiency_of_an_ideal_solar_cell_0.5_μm_thick_by_direct_absorption_percent": 4.3}, "structure": {"cell": {"a": 5.41, "c": 10.468}, "sites": [["Li", "2a", 0, 0, 0], ["Cu", "2c", 0, 0.5, 0.25], ["Ga", "2b", 0, 0, 0.5], ["Ga", "2d", 0, 0.5, 0.75], ["S", "8g", 0.2407, 0.2436, 0.6278]], "relaxed_in": "r²SCAN", "starting_structure": "a calculated one, made by putting other elements into a structure from the Materials Project or the Crystallography Open Database and relaxing it with the learned potential PET-OMat"}, "ground_state": {"method": "r²SCAN", "program": "dft", "energy_above_hull_meV_per_atom": 4, "magnetic_order": "none"}, "notes_on_the_results": {"notes": ["Every transition is moved up by 0.89 eV, which makes the least direct gap 2.95 eV, as in HSE06. That is also its band gap.", "The transition across r²SCAN's least direct gap, at Γ, is allowed: its Kane energy 2|p|²/m is 1.52 eV, as a mean over polarisations (0.00 across c and 4.6 along c). Another strong transition lies only 0.08 eV higher, and isn't counted.", "The polarisations' onsets lie close together: their spread, from where one reaches 1 per μm to where all do, is 0.08 eV.", "Up to 10 eV, the mean ε₂, smoothed by 0.1 eV, has peaks of 5.3 at 4.1 eV and 8.9 at 7.7 eV.", "Sunlight (AM1.5G) offers 2.2 mA/cm² above the band gap of 2.95 eV, of which a film 500 nm thick on a mirror, with no reflection at its front, absorbs 1.8. With only the radiative loss of a perfect absorber with that gap, a film's efficiency would be 4.3%."]}, "run_times": {"this_property": ["HSE06 single point with band energies (8 atoms, 75 k-points, bands at 4 k-points): 35 s on 16 vCPUs (Intel Xeon).", "r²SCAN single point with independent-particle optics (8 atoms, 5×5×5 k-mesh, 67 bands, k·p interpolation between the k-points): 34 s on 4 vCPUs (Intel Xeon).", "r²SCAN single point with independent-particle optics (8 atoms, 5×5×5 k-mesh, 1 k-point for the optics, 14 empty bands): 19 s on 4 vCPUs (Intel Xeon).", "Together these used 13 vCPU-minutes."]}}